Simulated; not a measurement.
{"formula": "Na4V2(PO4)3", "space_group": "Cc", "property": "relaxed structure and formation energy", "method": {"name": "r²SCAN+U (U = 1 eV on V)", "program": "dft", "known_error": "On oxides and halides with a U in our tests, it missed measured formation enthalpies by 0.03 eV per atom and volumes by 1% on average. Its competing phases and elements may have used any of our builds. Put on one zero, their energies agreed within 0.13 meV per atom in nine of ten, but about one magnetic run in fifty ended in another state."}, "notes": ["A learned potential took the relaxation's first steps, and DFT finished it. No distortion of lower symmetry was looked for, except any that an order of spins or orbitals brings, so the crystal may be unstable against one.", "The hull is built from a list of measured and predicted phases of these elements, in the same method. Most of those were relaxed by a learned potential and then loosely by DFT, which in a few left the potential's cell as it was.", "The energies of the metals with a U, and of O₂, F₂ and Cl₂, each have a shift that is fitted to measured formation enthalpies.", "The states at the Fermi level are averaged over about 0.1 eV.", "A label such as Na1 counts that element's sites, in the structure's order.", "The crystal's structure is within 0.1 Å of space group R-3c.", "The formation energy is relative to bcc Na, V's fitted energy, black P (measured enthalpies usually start from red P or else from white P, which lies higher) and O₂'s fitted energy.", "Our list of phases has no other structure of this formula, so none was compared.", "r²SCAN+U can choose the wrong magnetic order, or give one to a crystal that really has none.", "With a U, an order of the d orbitals can distort a crystal far more than it really does."], "caution": "Some of these results are doubtful; see the notes after them.", "structure": {"cell": {"a": 15.05, "b": 8.949, "c": 8.76, "beta": 123.51}, "sites": [["Na", "4a", 0, 0.0678, 0], ["Na", "4a", 0.0679, 0.2503, 0.387], ["Na", "4a", 0.1373, 0.4303, 0.7745], ["Na", "4a", 0.3165, 0.1124, 0.6367], ["V", "4a", 0.2143, 0.2505, 0.2421], ["V", "4a", 0.4223, 0.2499, 0.0335], ["P", "4a", 0.1692, 0.1005, 0.8385], ["P", "4a", 0.3185, 0.4524, 0.6387], ["P", "4a", 0.467, 0.1018, 0.4358], ["O", "4a", 0.0582, 0.3286, 0.1174], ["O", "4a", 0.079, 0.1714, 0.6571], ["O", "4a", 0.1589, 0.0717, 0.3193], ["O", "4a", 0.1613, 0.1399, 0.0006], ["O", "4a", 0.2364, 0.3535, 0.4772], ["O", "4a", 0.2553, 0.4508, 0.1907], ["O", "4a", 0.2736, 0.1571, 0.869], ["O", "4a", 0.363, 0.1603, 0.4066], ["O", "4a", 0.3839, 0.4508, 0.0911], ["O", "4a", 0.3995, 0.3509, 0.799], ["O", "4a", 0.4751, 0.1422, 0.2742], ["O", "4a", 0.4766, 0.0702, 0.9546]], "relaxed_in": "r²SCAN+U (U = 1 eV on V)", "before_relaxation": {"source": "a calculated one from the Materials Cloud three-dimensional crystals database, as copied in the data set Massive Atomic Diversity", "space_group": "R-3c", "cell": {"a": 8.954, "c": 21.196}, "sites": [["Na", "6b", 0, 0, 0], ["Na", "18e", 0.3627, 0, 0.25], ["V", "12c", 0, 0, 0.1458], ["P", "18e", 0.704, 0, 0.25], ["O", "36f", 0.0153, 0.2068, 0.6901], ["O", "36f", 0.0172, 0.1873, 0.4159]]}}, "values": {"formation_energy_eV_per_atom": -2.53, "energy_above_hull_meV_per_atom": 0, "band_gap_eV": 0.0, "states_at_fermi_level_per_eV_per_atom": 0.27, "unenhanced_sommerfeld_coefficient_mJ_per_K2_per_mol_of_atoms": 0.64, "density_g_per_cm3": 3.23, "volume_Å3_per_atom": 11.71, "magnetic_order": "ferromagnetic", "kind_of_order_is_decided_in_this_method": true, "net_moment_μB_per_formula_unit": 5.0, "dimensions_of_bonding": 3, "is_polar": false, "nearest_neighbours_Å": {"P–O": 1.53, "V–O": 2.03, "Na–O": 2.38}, "neighbours": {"Na1, Na3 and Na4": "8 O (6 at 2.47 to 2.52 and 2 at 2.98 to 3.06 Å) [2 more O at 3.15 to 3.19 Å]", "Na2": "6 O (3 at 2.38 and 3 at 2.39 Å)", "V1 and V2": "6 O at 2.03 to 2.11 Å [VO₆ octahedron, angles 84 to 101°]", "P1, P2 and P3": "4 O at 1.53 to 1.55 Å", "O1, O2, O3, O5, O10 and O12": "1 P at 1.54 to 1.55 Å, 1 V at 2.08 to 2.11 Å (P–O–V 140 to 141°) and 3 Na at 2.38 to 2.51 Å", "O4, O6, O7, O8, O9 and O11": "1 P at 1.53 Å, 1 V at 2.03 to 2.06 Å (P–O–V 151 to 152°) and 2 Na (1 at 2.48 to 2.52 and 1 at 2.98 to 3.06 Å)"}, "shortest_distances_of_other_pairs_Å": {"Na–P": 2.99, "Na–V": 3.09, "Na–Na": 3.35}, "lowest_mixture_of_other_formulas": [{"formula": "Na3V(PO4)2", "space_group": "C2/c", "share_of_atoms": 0.886, "formation_energy_eV_per_atom": -2.551, "structure_is_from": "OQMD"}, {"formula": "V2O(PO4)", "space_group": "I4_1/amd", "share_of_atoms": 0.068, "formation_energy_eV_per_atom": -2.524, "structure_is_from": "the Materials Project"}, {"formula": "V2O3", "space_group": "C2/c", "share_of_atoms": 0.037, "formation_energy_eV_per_atom": -2.517, "structure_is_from": "the Materials Project"}, {"formula": "NaP15", "space_group": "P-1", "share_of_atoms": 0.008, "formation_energy_eV_per_atom": -0.115, "structure_is_from": "the Materials Project"}], "energy_above_that_mixture_meV_per_atom": -2}, "notes_on_the_results": {"notes": ["The crystal's relaxation began in space group R-3c with 42 atoms in the primitive cell, and didn't keep that symmetry.", "Through their 8 O, Na1, Na3 and Na4 each share faces with 2 V, edges with 2 Na and 3 P, and corners with 8 Na, 2 V and 2 P. Through its 6 O, Na2 shares faces with 2 V, edges with 6 Na, and corners with 6 P. Through its 6 O, each V shares faces with 4 Na, and corners with 3 Na and 6 P. Through its 4 O, each P shares edges with 3 Na, and corners with 4 Na and 4 V.", "Occupations of the d shells' natural orbitals, out of 1 for each spin, with U = 1 eV on V: V1, majority 0.99 × 2, 0.57, 0.18, 0.16 and minority 0.15, 0.14, 0.06, 0.05, 0.04; V2, majority 0.99 × 2, 0.57, 0.17, 0.16 and minority 0.15, 0.14, 0.06, 0.05, 0.04.", "The electrons with a U may settle in several states, and this is the lowest that a search found in this cell. The orbitals with a U have less symmetry than the starting structure, and the atoms were free to follow.", "Any gap is under 0.05 eV. Its Fermi level lies about 0.2 eV above a gap of about 0.4 eV, with 2 electrons between them for every 42 atoms, and about 0.1 eV below a gap of about 2.4 eV, with 2 holes between them for every 42 atoms. A functional without exact exchange, or a high symmetry, can spread out a carrier that the real crystal traps.", "The crystal comes out as a metal with its U, which suits insulators: a U favours moments, and an order of charges or orbitals that would open a gap can be missed."]}, "run_times": {"relaxation_and_ground_state": ["The learned potential PET-OMat, first guess at the structure, which DFT may not use (42 atoms): 12 s on 4 vCPUs (AMD EPYC).", "r²SCAN+U single point (42 atoms, 3×3×3 k-mesh, spin-polarised): 23 s on 16 vCPUs (AMD EPYC).", "r²SCAN+U search for the lowest filling of the orbitals, 3 runs (42 atoms, spin-polarised, light settings): from 1.9 min (6 k-points) to 32 min (9 k-points) on 4 vCPUs (Intel Xeon), summing to 42 min.", "r²SCAN+U single point, 20 runs: from 10 s (42 atoms, 16 k-points, spin-polarised, light settings) to 98 s (84 atoms, 24 k-points, spin-polarised, light settings) on 16 vCPUs, summing to 16 min.", "r²SCAN+U relaxation, 5 runs (spin-polarised): from 4.0 min (42 atoms, 108 k-points, 6 steps) to 16 min (84 atoms, 96 k-points, 11 steps) on 16 vCPUs, summing to 35 min.", "r²SCAN+U single point with band energies, 2 runs (42 atoms, 192 k-points, spin-polarised): 4.5 min (bands at 5 k-points) and 7.4 min (bands at 139 k-points) on 16 vCPUs (Intel Xeon).", "Together these used 20 vCPU-hours."]}}